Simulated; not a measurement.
{"formula": "BaCu2S2", "space_group": "Fddd", "property": "electric field gradients and quadrupole couplings", "method": {"name": "r²SCAN", "program": "dft", "known_error": "In our tests on 74 crystals, 83 quadrupole couplings of various elements lay typically 10% from the measured ones, and within 25% four times in five, though small ones can be far off."}, "notes": ["The gradients are for atoms at rest. Vzz is the tensor's principal value of largest size. A coupling is the size of eQVzz/h, for the isotope's tabulated quadrupole moment Q (Stone, IAEA, INDC(NDS)-0833, 2021).", "The remaining notes are on the crystal's structure and ground state.", "r²SCAN puts Cu's and Ag's filled d levels too high, so such a compound's gap is typically 0.6 to 1.1 eV too narrow, and can close."], "structure": {"origin_choice": 2, "cell": {"a": 7.398, "b": 10.377, "c": 10.433}, "sites": [["Ba", "8a", 0.125, 0.125, 0.125], ["Cu", "16f", 0.125, 0.5041, 0.125], ["S", "16g", 0.125, 0.125, 0.429]], "relaxed_in": "r²SCAN", "starting_structure": "a calculated one from the Alexandria database"}, "values": {"sites": {"Ba": {"Vzz_1e21_V_per_m2": 5.38, "asymmetry": 0.45, "isotope": "137Ba", "quadrupole_coupling_size_MHz": 30.7, "highest_NQR_line_MHz": 15.9}, "Cu": {"Vzz_1e21_V_per_m2": 2.54, "asymmetry": 0.13, "Vzz_axis": "at 84° to its shortest bond (to S)", "isotope": "63Cu", "quadrupole_coupling_size_MHz": 13.5, "highest_NQR_line_MHz": 6.77}, "S": {"Vzz_1e21_V_per_m2": -5.24, "asymmetry": 0.14, "isotope": "33S", "quadrupole_coupling_size_MHz": 8.79, "highest_NQR_line_MHz": 4.41}}}, "ground_state": {"method": "r²SCAN", "program": "dft", "energy_above_hull_meV_per_atom": 57, "magnetic_order": "none"}, "notes_on_the_results": {"notes": ["Among the atoms of Cu, Vzz lies along 2 different directions.", "By Löwdin's projections, Cu's d orbitals hold 9.80 electrons, and dxy + dx²−y² − (dxz + dyz)/2 − dz² is +0.02, with z along the axis of Vzz. These counts move charge from anions to cations, so they compare only between sites with like neighbours, and to about 0.03 electron. A positive imbalance makes Vzz more positive, but uneven p orbitals, which aren't counted, often outweigh it.", "The remaining notes are on the crystal's structure and ground state.", "The crystal lies 57 meV per atom above another structure of this formula, one from our own calculations in space group P2_1/c.", "Another structure of this formula, a measured one (COD 1521193) in space group Pnma, lies 47 meV per atom below the crystal."]}, "run_times": {"this_property": ["r²SCAN single point with electric field gradients (10 atoms, 192 k-points): 28 s on 4 vCPUs (Intel Xeon).", "r²SCAN single point (10 atoms, 192 k-points): 26 s on 4 vCPUs (Intel Xeon).", "Together these used 3.6 vCPU-minutes."]}}